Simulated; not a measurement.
{"material": "ScNi on O-terminated diamond(110)", "family": "contacts to diamond", "design": {"semiconductor": "diamond", "face": "(110)", "contact": "ScNi", "termination": "O"}, "name": "ScNi on O-terminated diamond(110)", "semiconductor": "diamond", "semiconductor_face": "(110)", "contact": "ScNi", "contact_structure": "relaxed from COD 1523178", "contact_space_group": "Pm-3m", "spin": "none, so any magnetic order is left out", "terminating_element": "O", "segregated_element": null, "method": "Periodic cells of alternating semiconductor and contact, each with two interfaces and its own orientation of the contact, which takes the strain. The learned potential PET-MAD chose each cell's endings and arrangement. Our DFT code then relaxed all but the semiconductor's middle in r²SCAN (PAW, 480 eV). A barrier joins r²SCAN's Fermi level to the bulk's HSE06 band edges through the electrostatic potential in that middle, with spin–orbit coupling in the valence edge. It and the interface energy are means of the cell's two interfaces. The interface energy is against the bulk semiconductor and the strained contact, whose strain energy is the learned potential's, at the chemical potentials given, which are in the middle of any range that is left free, and against the pure element for any added atoms. That with no reservoir has each cell at the potentials that favour it least, of those that the two crystals allow. A relaxation has settled once its forces are under 0.12 eV/Å and the next step promises under 0.03 eV, or once they are under 0.35 eV/Å and two steps have gained under 0.03 eV.", "check_against_measurements": {"summary": "This method failed its comparison with measurements on such contacts. Against published hole barriers of 38 contacts on bare or terminated diamond, it was 0.62 eV off (root mean square), and 0.31 eV too high on average. The difference between two contacts or terminations was 0.66 eV off, which ties with the 0.67 eV of predicting none. Compounds and interface energies are unchecked. That comparison came before terminated faces were made to keep their order, and a rerun of most of those cases was no better. The calculated gap is 5.30 eV, against a measured 5.47 (as quoted by Baumann and Nemanich, Journal of Applied Physics 83, 2072, 1998). So these values are this method's, and aren't known to be a real contact's.", "properties": {}}, "notes": ["with one cell, the barrier is that of the arrangement found, and another search could give a different one", "the interface energy includes the added atoms' binding, against their own gas or crystal, so it can be negative", "every interface is clean and at 0 K; the search lets the outer 3 to 4 Å of each crystal mix, which for a reactive metal can take up most or all of the contact, as that may be only 11 Å thick", "the search is short and can miss the lowest arrangement, and the barriers have no image lowering or band bending", "the k-mesh is shifted to leave out the zone's centre, so states at a band's very edge aren't sampled; a negative barrier means that the Fermi level lies in the band, and its size is rough", "VASP supplied the band edges' small steps from the k-mesh to the true extrema, and the spin–orbit shift", "each face has one terminating atom for each of its outer atoms, and the search favoured arrangements that keep that layer on it under the contact"], "electron_barrier_eV": 4.44, "hole_barrier_eV": 0.86, "hse06_band_gap_eV": 5.3, "interface_energy_J_per_m2": -2.65, "interface_energy_with_no_reservoir_J_per_m2": -2.22, "values_are": "means over the cells", "cells_without_a_result": 0, "barrier_standard_error_eV": 0.52, "barrier_standard_error_is": "from the 0.52 eV by which such a contact's cells usually scatter", "chemical_potentials_against_the_elements_eV": {"C": 0.0, "Sc": -0.49, "Ni": -0.49}, "cells": [{"contact_face": "(110)", "contact_strains_percent": [-2.0, -2.0], "area_angstrom2": 26.9, "formula": "C90Ni9O12Sc12", "electron_barrier_eV": 4.44, "hole_barrier_eV": 0.86, "interface_energy_J_per_m2": -2.65, "rough_electron_barriers_at_the_semiconductors_upper_and_lower_faces_from_the_field_in_its_middle_eV": [4.23, 4.66], "k_mesh": [6, 4, 1], "largest_force_eV_per_angstrom": 0.346, "relaxation_settled": true, "thickest_mixed_layer_angstrom": 0.0, "contact_atoms": 21, "contact_atoms_over_3.6_angstrom_from_the_semiconductors": 16, "structure_from_the_learned_potential": {"lattice_angstrom": [[2.518, 3.561, 0.0], [-5.035, 3.561, 0.0], [-1.064, 0.567, 34.455]], "species": ["Sc", "Ni", "Ni", "Sc", "Sc", "Sc", "O", "O", "O", "O", "O", "O", "C", "C", "C", "C", "C", "C", "C", "C", "C", "C", "C", "C", "C", "C", "C", "C", "C", "C", "C", "C", "C", "C", "C", "C", "C", "C", "C", "C", "C", "C", "C", "C", "C", "C", "C", "C", "C", "C", "C", "C", "C", "C", "C", "C", "C", "C", "C", "C", "C", "C", "C", "C", "C", "C", "C", "C", "C", "C", "C", "C", "C", "C", "C", "C", "C", "C", "C", "C", "C", "C", "C", "C", "C", "C", "C", "C", "C", "C", "C", "C", "C", "C", "C", "C", "C", "C", "C", "C", "C", "C", "O", "O", "O", "O", "O", "O", "Sc", "Sc", "Ni", "Ni", "Sc", "Sc", "Ni", "Ni", "Ni", "Sc", "Sc", "Ni", "Ni", "Sc", "Sc"], "cartesian_positions_angstrom": [[-0.874, 4.37, -13.302], [-0.836, 1.636, -13.316], [-3.346, 3.41, -13.26], [1.616, 2.536, -13.191], [-1.703, 2.376, -10.884], [-4.378, 3.968, -10.646], [-0.963, 4.666, -9.554], [-1.129, 1.187, -9.544], [-0.286, 3.325, -9.537], [-2.656, 3.215, -9.497], [1.039, 1.594, -9.211], [-2.313, 6.39, -9.197], [1.283, 4.365, -8.215], [-2.556, 3.64, -8.195], [-1.258, 4.436, -8.118], [-0.02, 3.578, -8.116], [-2.498, 7.081, -8.054], [-3.81, 4.485, -8.054], [-1.261, 1.789, -6.978], [-2.525, 2.674, -6.96], [-1.261, 5.376, -6.934], [-0.003, 2.644, -6.929], [-2.525, 6.22, -6.852], [1.251, 1.79, -6.857], [1.251, 4.456, -5.684], [-2.513, 3.572, -5.678], [-1.254, 4.46, -5.674], [-0.008, 3.566, -5.673], [-3.78, 4.455, -5.631], [-0.004, 0.006, -5.634], [-1.266, 1.783, -4.413], [-2.514, 2.677, -4.418], [-0.006, 2.67, -4.412], [-1.254, 5.348, -4.407], [-2.521, 6.232, -4.393], [-3.779, 5.343, -4.387], [-2.518, 3.561, -3.147], [-1.259, 4.451, -3.147], [-2.518, 7.121, -3.147], [-3.777, 4.451, -3.147], [0.0, 3.561, -3.147], [-1.259, 0.89, -3.147], [-1.259, 5.341, -1.888], [-2.518, 2.67, -1.888], [-3.777, 5.341, -1.888], [-2.518, 6.231, -1.888], [-1.259, 1.78, -1.888], [0.0, 2.67, -1.888], [-2.518, 3.561, -0.629], [-1.259, 4.451, -0.629], [-2.518, 7.121, -0.629], [-3.777, 4.451, -0.629], [0.0, 3.561, -0.629], [1.259, 4.451, -0.629], [-1.259, 5.341, 0.629], [-2.518, 2.67, 0.629], [-3.777, 5.341, 0.629], [-2.518, 6.231, 0.629], [-1.259, 1.78, 0.629], [0.0, 2.67, 0.629], [-2.518, 3.561, 1.888], [-1.259, 4.451, 1.888], [-2.518, 7.121, 1.888], [-3.777, 4.451, 1.888], [0.0, 3.561, 1.888], [1.259, 4.451, 1.888], [-1.259, 5.341, 3.147], [-2.518, 2.67, 3.147], [-3.777, 5.341, 3.147], [-2.518, 6.231, 3.147], [-1.259, 1.78, 3.147], [0.0, 2.67, 3.147], [-0.002, 3.557, 4.393], [-1.26, 4.453, 4.396], [1.257, 4.446, 4.403], [-3.779, 4.449, 4.416], [-2.518, 3.563, 4.41], [2.515, 3.557, 4.41], [0.0, 2.67, 5.643], [-1.259, 5.338, 5.649], [-2.52, 2.669, 5.672], [-1.262, 1.779, 5.666], [-3.775, 5.341, 5.681], [-2.518, 6.232, 5.671], [0.005, 3.556, 6.872], [-1.262, 4.458, 6.886], [1.253, 4.446, 6.927], [-2.513, 3.566, 6.942], [-0.009, -0.002, 6.942], [-3.774, 4.439, 6.966], [0.004, 2.648, 8.087], [-1.252, 5.366, 8.11], [-2.524, 6.217, 8.197], [-1.258, 1.788, 8.213], [-2.505, 2.674, 8.221], [1.25, 1.778, 8.244], [-0.01, 3.544, 9.237], [-1.226, 4.468, 9.273], [1.236, 4.398, 9.457], [-2.538, 7.087, 9.485], [-2.469, 3.606, 9.527], [-3.803, 4.373, 9.646], [-0.142, 2.744, 10.25], [-0.945, 5.182, 10.341], [-2.718, 6.371, 10.622], [-2.178, 3.294, 10.89], [-1.401, 1.084, 10.905], [-3.929, 4.656, 11.118], [0.716, 2.984, 11.876], [-2.018, 4.947, 11.885], [-1.925, 2.164, 12.379], [-0.655, 4.004, 14.199], [-3.17, 3.104, 14.414], [-0.674, 1.337, 14.442], [-3.173, 5.78, 14.598], [-1.912, 2.22, 16.682], [-4.435, 3.999, 16.683], [-1.893, 4.877, 16.674], [0.587, 3.116, 16.706], [-0.647, 3.987, 19.073], [-3.186, 5.781, 18.996], [-3.162, 3.109, 18.905], [-0.656, 1.314, 18.956]]}, "structure_relaxed_in_r2scan": {"lattice_angstrom": [[2.518, 3.561, 0.0], [-5.035, 3.561, 0.0], [-0.815, 0.545, 34.84]], "species": ["Sc", "Ni", "Ni", "Sc", "Sc", "Sc", "O", "O", "O", "O", "O", "O", "C", "C", "C", "C", "C", "C", "C", "C", "C", "C", "C", "C", "C", "C", "C", "C", "C", "C", "C", "C", "C", "C", "C", "C", "C", "C", "C", "C", "C", "C", "C", "C", "C", "C", "C", "C", "C", "C", "C", "C", "C", "C", "C", "C", "C", "C", "C", "C", "C", "C", "C", "C", "C", "C", "C", "C", "C", "C", "C", "C", "C", "C", "C", "C", "C", "C", "C", "C", "C", "C", "C", "C", "C", "C", "C", "C", "C", "C", "C", "C", "C", "C", "C", "C", "C", "C", "C", "C", "C", "C", "O", "O", "O", "O", "O", "O", "Sc", "Sc", "Ni", "Ni", "Sc", "Sc", "Ni", "Ni", "Ni", "Sc", "Sc", "Ni", "Ni", "Sc", "Sc"], "cartesian_positions_angstrom": [[-1.108, 4.344, -13.509], [-1.115, 1.676, -13.608], [-3.609, 3.403, -13.62], [1.399, 2.519, -13.459], [-0.943, 2.647, -10.551], [-4.092, 2.863, -10.605], [-1.221, 4.543, -9.77], [-1.238, 0.994, -9.626], [0.094, 2.696, -9.036], [-2.539, 2.747, -9.25], [1.178, 1.01, -9.714], [-2.553, 6.203, -9.05], [1.264, 4.405, -8.238], [-2.525, 3.547, -8.171], [-1.263, 4.405, -8.283], [0.005, 3.548, -8.07], [-2.528, 7.077, -8.078], [-3.79, 4.408, -8.273], [-1.262, 1.805, -6.969], [-2.525, 2.675, -6.924], [-1.26, 5.358, -6.98], [-0.001, 2.682, -6.859], [-2.515, 6.232, -6.865], [1.256, 1.795, -6.958], [1.258, 4.45, -5.678], [-2.521, 3.564, -5.672], [-1.257, 4.446, -5.688], [0.003, 3.561, -5.633], [-3.779, 4.447, -5.686], [0.002, -0.002, -5.64], [-1.261, 1.785, -4.41], [-2.52, 2.672, -4.413], [-0.002, 2.672, -4.393], [-1.26, 5.345, -4.416], [-2.519, 6.232, -4.397], [-3.778, 5.341, -4.408], [-2.518, 3.561, -3.147], [-1.259, 4.451, -3.147], [-2.518, 7.121, -3.147], [-3.777, 4.451, -3.147], [0.0, 3.561, -3.147], [-1.259, 0.89, -3.147], [-1.259, 5.341, -1.888], [-2.518, 2.67, -1.888], [-3.777, 5.341, -1.888], [-2.518, 6.231, -1.888], [-1.259, 1.78, -1.888], [0.0, 2.67, -1.888], [-2.518, 3.561, -0.629], [-1.259, 4.451, -0.629], [-2.518, 7.121, -0.629], [-3.777, 4.451, -0.629], [0.0, 3.561, -0.629], [1.259, 4.451, -0.629], [-1.259, 5.341, 0.629], [-2.518, 2.67, 0.629], [-3.777, 5.341, 0.629], [-2.518, 6.231, 0.629], [-1.259, 1.78, 0.629], [0.0, 2.67, 0.629], [-2.518, 3.561, 1.888], [-1.259, 4.451, 1.888], [-2.518, 7.121, 1.888], [-3.777, 4.451, 1.888], [0.0, 3.561, 1.888], [1.259, 4.451, 1.888], [-1.259, 5.341, 3.147], [-2.518, 2.67, 3.147], [-3.777, 5.341, 3.147], [-2.518, 6.231, 3.147], [-1.259, 1.78, 3.147], [0.0, 2.67, 3.147], [0.001, 3.559, 4.394], [-1.26, 4.452, 4.397], [1.258, 4.451, 4.407], [-3.779, 4.446, 4.412], [-2.518, 3.561, 4.409], [2.514, 3.559, 4.413], [0.001, 2.666, 5.641], [-1.258, 5.339, 5.649], [-2.517, 2.668, 5.671], [-1.26, 1.777, 5.672], [-3.777, 5.335, 5.679], [-2.52, 6.227, 5.673], [-0.001, 3.55, 6.873], [-1.259, 4.46, 6.889], [1.252, 4.441, 6.934], [-2.513, 3.567, 6.942], [-0.005, 0.001, 6.942], [-3.772, 4.438, 6.964], [0.0, 2.651, 8.092], [-1.255, 5.369, 8.114], [-2.525, 6.226, 8.201], [-1.263, 1.793, 8.212], [-2.512, 2.676, 8.223], [1.255, 1.781, 8.247], [0.007, 3.533, 9.25], [-1.246, 4.486, 9.283], [1.23, 4.41, 9.459], [-2.529, 7.095, 9.489], [-2.474, 3.611, 9.515], [-3.811, 4.402, 9.63], [-0.148, 2.756, 10.261], [-0.984, 5.179, 10.343], [-2.689, 6.428, 10.657], [-2.21, 3.289, 10.866], [-1.444, 1.09, 10.863], [-3.914, 4.689, 11.079], [0.747, 3.009, 11.891], [-2.059, 4.918, 11.909], [-1.903, 2.172, 12.37], [-0.643, 3.978, 14.28], [-3.15, 3.068, 14.472], [-0.653, 1.319, 14.471], [-3.155, 5.759, 14.632], [-1.899, 2.198, 16.735], [-4.422, 3.982, 16.708], [-1.893, 4.86, 16.76], [0.603, 3.093, 16.766], [-0.645, 3.975, 19.201], [-3.183, 5.754, 19.116], [-3.162, 3.087, 19.035], [-0.662, 1.299, 19.059]]}}], "notes_on_the_results": {"notes": ["the search could add or remove atoms at the chemical potentials given, as if from a reservoir, and the interface energy includes what that gained; had the two crystals been their only source, with pure elements left over, the same cells would give −2.22 J/m², or less if those elements reacted in turn"]}, "run_times": ["structure search with the learned potential PET-MAD (123 atoms): 766 s on 16 vCPUs (AMD EPYC).", "r²SCAN relaxation in our DFT code (123 atoms): 176 s on 16 vCPUs (AMD EPYC).", "r²SCAN single point in our DFT code (123 atoms): 209 s on 16 vCPUs (AMD EPYC)."]}